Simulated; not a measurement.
{"formula": "Sr3TeSe2", "space_group": "Immm", "property": "relaxed structure and formation energy", "method": {"name": "r²SCAN+rVV10", "program": "dft"}, "notes": ["A learned potential took the relaxation's first steps, and DFT finished it. No distortion of lower symmetry was looked for, except any that an order of spins or orbitals brings, so the crystal may be unstable against one.", "The values with spin–orbit coupling rest on a further run, with no atom moved. All the others leave it out.", "The hull is built from a list of measured and predicted phases of these elements, in the same method. Most of those were relaxed by a learned potential and then loosely by DFT, which in a few left the potential's cell as it was.", "A label such as Sr1 counts that element's sites, in the structure's order.", "The formation energy is relative to fcc Sr (ferromagnetic in r²SCAN+rVV10, unlike the real metal; the moments lower that metal by about 8 meV per Sr atom), trigonal Te and trigonal Se.", "The gap in r²SCAN+rVV10 is typically 20 to 30% too narrow, by our tests.", "With spin–orbit coupling a gap in r²SCAN+rVV10 is usually too narrow, so it needn't be nearer the real one than the gap without."], "values": {"formation_energy_eV_per_atom": -2.25, "energy_above_hull_meV_per_atom": 22, "cohesive_energy_eV_per_atom": 4.54, "band_gap_eV": 2.25, "gap_is_direct": false, "least_direct_gap_eV": 2.68, "density_g_per_cm3": 4.65, "volume_Å3_per_atom": 32.61, "magnetic_order": "none", "formation_energy_with_spin_orbit_eV_per_atom": -2.246, "band_gap_with_spin_orbit_eV": 2.09, "least_direct_gap_with_spin_orbit_eV": 2.53, "dimensions_of_bonding": 3, "is_polar": false, "nearest_neighbours_Å": {"Sr–Se": 3.11, "Sr–Te": 3.2}, "neighbours": {"Sr1": "4 Se at 3.18 Å and 2 Te at 3.20 Å [SrSe₄Te₂ octahedron]", "Sr2": "4 Se (2 at 3.11 and 2 at 3.21 Å) and 2 Te at 3.29 Å [SrSe₄Te₂ octahedron, angles 86 to 93°]", "Te": "6 Sr (2 at 3.20 and 4 at 3.29 Å)", "Se": "6 Sr (2 at 3.11, 2 at 3.18 and 2 at 3.21 Å)"}, "lowest_mixture_of_other_formulas": [{"formula": "SrSe", "space_group": "Fm-3m", "share_of_atoms": 0.667, "formation_energy_eV_per_atom": -2.388, "structure_is_from": "the Materials Project"}, {"formula": "SrTe", "space_group": "Fm-3m", "share_of_atoms": 0.333, "formation_energy_eV_per_atom": -2.04, "structure_is_from": "the Materials Project"}], "energy_above_that_mixture_meV_per_atom": 22}, "structure": {"cell": {"a": 4.504, "b": 6.409, "c": 13.557}, "sites": [["Sr", "2a", 0, 0, 0], ["Sr", "4i", 0, 0, 0.3231], ["Te", "2d", 0.5, 0, 0.5], ["Se", "4j", 0.5, 0, 0.1651]], "relaxed_in": "r²SCAN+rVV10", "before_relaxation": {"source": "a calculated one from the Alexandria database", "space_group": "Immm", "cell": {"a": 4.539, "b": 6.467, "c": 13.677}, "sites": [["Sr", "2a", 0, 0, 0], ["Sr", "4i", 0, 0, 0.3231], ["Te", "2d", 0.5, 0, 0.5], ["Se", "4j", 0.5, 0, 0.1652]]}}, "notes_on_the_results": {"notes": ["Through its 2 Te and 4 Se, each Sr shares edges with 12 Sr, and corners with 6 Sr (Sr–Se/Te–Sr 174 to 180°).", "Another structure of this formula, one from OQMD in space group P-3m1, lies 7 meV per atom below the crystal. That structure has a formation energy of −2.257 eV per atom and 32.6 Å³ per atom, and is listed with 6 atoms in its primitive cell. On its own mesh of k-points, that structure's gap is 2.2 eV in r²SCAN+rVV10.", "No moments survive from a start with parallel spins.", "The band gap is indirect, from Γ to the zone-boundary point k = (0.5, 0, 0.5). The least direct gap lies at the zone-boundary point k = (0, 0, 1). Here k is in the reciprocal axes of the conventional cell."], "on_the_method": {"known_error": "On compounds with a large volume per atom in our tests, it missed measured formation enthalpies by 0.06 eV per atom and volumes by 1.7% on average. Its competing phases and elements may have used any of our builds. Put on one zero, their energies agreed within 0.13 meV per atom in nine of ten, but about one magnetic run in fifty ended in another state."}}, "run_times": {"relaxation_and_ground_state": ["The learned potential PET-MAD, first guess at the structure, which DFT may not use (6 atoms): 14 s on 4 vCPUs (AMD EPYC).", "r²SCAN+rVV10 single point, 3 runs (6 atoms): from 6 s (36 k-points) to 10 s (48 k-points, spin-polarised) on 4 vCPUs (AMD EPYC), summing to 25 s.", "r²SCAN+rVV10 relaxation (6 atoms, 48 k-points, 5 steps): 12 s on 4 vCPUs (AMD EPYC).", "r²SCAN+rVV10 single point with band energies, 3 runs (6 atoms, 48 k-points): from 7 s (bands at 10 k-points) to 12 s (bands at 78 k-points) on 4 vCPUs (AMD EPYC), summing to 27 s.", "r²SCAN+rVV10+SOC single point with band energies (6 atoms, 36 k-points, bands at 10 k-points): 14 s on 4 vCPUs (AMD EPYC).", "r²SCAN+rVV10+SOC single point with band energies (6 atoms, 36 k-points, with a search for the band edges over many further k-points): 8 s on 16 vCPUs (AMD EPYC).", "Together these used 8.3 vCPU-minutes."]}}